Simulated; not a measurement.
{"formula": "SiC", "space_group": "P6_3mc", "property": "electric field gradients and quadrupole couplings", "method": {"name": "r²SCAN", "program": "our DFT code", "known_error": "In our tests on 74 crystals, 83 quadrupole couplings of various elements lay typically 10% from the measured ones, and within 25% four times in five, though small ones can be far off."}, "notes": ["The gradients are for atoms at rest. Vzz is the tensor's principal value of largest size. A site's number counts its element's sites in the structure's order.", "The remaining notes are on the crystal's structure and ground state.", "A crystal with this formula and space group has been made, but this one began from another, predicted structure, and needn't have the same arrangement of atoms.", "The gap in r²SCAN is typically 20 to 30% too narrow, by our tests."], "caution": "The crystal's structure or ground state is in some doubt; see the notes after the results.", "structure": {"cell": {"a": 3.078, "c": 10.076}, "sites": [["Si", "2a", 0, 0, 0], ["Si", "2b", "1/3", "2/3", 0.25], ["C", "2a", 0, 0, 0.1874], ["C", "2b", "1/3", "2/3", 0.4381]], "relaxed_in": "r²SCAN", "starting_structure": "a calculated one from the Alexandria database"}, "values": {"sites": {"Si1": {"Vzz_1e21_V_per_m2": 0.37, "asymmetry": 0.0}, "Si2": {"Vzz_1e21_V_per_m2": 0.008, "asymmetry": 0.0}, "C1": {"Vzz_1e21_V_per_m2": 0.044, "asymmetry": 0.0, "Vzz_axis": "along c (towards a neighbouring Si)"}, "C2": {"Vzz_1e21_V_per_m2": 0.2, "asymmetry": 0.0, "Vzz_axis": "along c (towards a neighbouring Si)"}}}, "ground_state": {"method": "r²SCAN", "program": "our DFT code", "energy_above_hull_meV_per_atom": 0, "magnetic_order": "none"}, "notes_on_the_results": {"notes": ["By Löwdin's projections, C1's p orbital along the axis of Vzz holds 1.28 electrons, and the two across it 1.28 each on average; C2's p orbital along the axis of Vzz holds 1.27 electrons, and the two across it 1.29 each on average. These counts move charge from anions to cations, so they compare only between sites with like neighbours, and to about 0.03 electron. So small an imbalance says little about the gradient.", "The remaining notes are on the crystal's structure and ground state.", "Another structure of this formula is level with the crystal within the error of its estimate. The estimate rests on a stored DFT result in VASP's r²SCAN, shifted by a fit to the scale of our DFT code's r²SCAN. Only the shift depends on a structure that a learned potential relaxed."]}, "run_times": {"this_property": ["Our DFT code, r²SCAN single point with electric field gradients (8 atoms, 576 k-points): 2 s on 4 vCPUs (AMD EPYC).", "Our DFT code, r²SCAN single point (8 atoms, 576 k-points): 3 s on 4 vCPUs (AMD EPYC).", "Together these used 20 vCPU-seconds."]}}